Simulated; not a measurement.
{"formula": "Ca2AuGe", "space_group": "P2_1/m", "property": "relaxed structure and formation energy", "method": {"name": "r²SCAN", "program": "dft", "known_error": "On alloys and other crystals with few anions or none in our tests, it missed measured formation enthalpies by 0.05 eV per atom and volumes by 1.5% on average. Its competing phases and elements may have used any of our builds. Put on one zero, their energies agreed within 0.13 meV per atom in nine of ten, but about one magnetic run in fifty ended in another state."}, "notes": ["A learned potential took the relaxation's first steps, and DFT finished it. No distortion of lower symmetry was looked for, except any that an order of spins or orbitals brings, so the crystal may be unstable against one.", "The values with spin–orbit coupling rest on a further run, with no atom moved. All the others leave it out.", "The hull is built from a list of measured and predicted phases of these elements, in the same method. Most of those were relaxed by a learned potential and then loosely by DFT, which in a few left the potential's cell as it was.", "In our tests the cohesive energies of 22 transition metals missed by 0.4 eV per atom on average, and a compound carries its elements' errors in proportion.", "The states at the Fermi level are averaged over about 0.1 eV.", "A label such as Ca1 counts that element's sites, in the structure's order.", "The formation energy is relative to fcc Ca, fcc Au and diamond Ge.", "Our list of phases has no other structure of this formula, so none was compared."], "structure": {"cell": {"a": 5.775, "b": 4.514, "c": 8.223, "beta": 109.78}, "sites": [["Ca", "2e", 0.2071, 0.25, 0.4235], ["Ca", "2e", 0.717, 0.25, 0.9337], ["Au", "2e", 0.1559, 0.25, 0.7828], ["Ge", "2e", 0.6406, 0.25, 0.2882]], "relaxed_in": "r²SCAN", "before_relaxation": {"source": "a calculated one from the Alexandria database", "space_group": "P2_1/m", "cell": {"a": 5.841, "b": 4.529, "c": 8.275, "beta": 110.37}, "sites": [["Ca", "2e", 0.2078, 0.25, 0.4236], ["Ca", "2e", 0.7164, 0.25, 0.9329], ["Au", "2e", 0.1513, 0.25, 0.7837], ["Ge", "2e", 0.6379, 0.25, 0.2898]]}}, "values": {"formation_energy_eV_per_atom": -0.754, "energy_above_hull_meV_per_atom": 50, "cohesive_energy_eV_per_atom": 3.62, "band_gap_eV": 0.0, "states_at_fermi_level_per_eV_per_atom": 0.46, "unenhanced_sommerfeld_coefficient_mJ_per_K2_per_mol_of_atoms": 1.09, "density_g_per_cm3": 5.76, "volume_Å3_per_atom": 25.21, "magnetic_order": "none", "formation_energy_with_spin_orbit_eV_per_atom": -0.763, "band_gap_with_spin_orbit_eV": 0.0, "states_at_fermi_level_with_spin_orbit_per_eV_per_atom": 0.46, "dimensions_of_bonding": 3, "is_polar": false, "nearest_neighbours_Å": {"Au–Ge": 2.7, "Ca–Au": 3.05, "Ca–Ge": 3.06}, "neighbours": {"Ca1": "4 Ge (1 at 3.06, 1 at 3.08 and 2 at 3.17 Å), 3 Au (1 at 3.07 and 2 at 3.16 Å) and 6 Ca (2 at 3.80, 2 at 3.84 and 2 at 3.90 Å)", "Ca2": "4 Au (1 at 3.05, 2 at 3.15 and 1 at 3.18 Å), 3 Ge (1 at 3.09 and 2 at 3.18 Å) and 6 Ca (2 at 3.80, 2 at 3.81 and 2 at 3.84 Å)", "Au": "2 Ge at 2.70 Å (114° apart) and 7 Ca at 3.05 to 3.18 Å", "Ge": "2 Au at 2.70 Å (114° apart) and 7 Ca at 3.06 to 3.18 Å"}, "lowest_mixture_of_other_formulas": [{"formula": "CaGe", "space_group": "Cmcm", "share_of_atoms": 0.5, "formation_energy_eV_per_atom": -0.757, "structure_is_from": "the Materials Project"}, {"formula": "CaAu", "space_group": "P2_1/m", "share_of_atoms": 0.5, "formation_energy_eV_per_atom": -0.853, "structure_is_by_analogy": true}], "energy_above_that_mixture_meV_per_atom": 50}, "notes_on_the_results": {"notes": ["No lower state came from starting with parallel or opposed spins."]}, "run_times": {"relaxation_and_ground_state": ["The learned potential PET-MAD, first guess at the structure, which DFT may not use (8 atoms): 14 s on 4 vCPUs (AMD EPYC).", "r²SCAN single point, 9 runs (8 atoms): from 10 s (168 k-points, light settings) to 33 s (160 k-points, spin-polarised, light settings) on 4 vCPUs (AMD EPYC), summing to 2.7 min.", "r²SCAN single point, 5 runs: from 9 s (8 atoms, 480 k-points) to 26 s (16 atoms, 105 k-points, spin-polarised, light settings) on 16 vCPUs (AMD EPYC), summing to 92 s.", "r²SCAN relaxation (8 atoms, 210 k-points, 5 steps): 14 s on 16 vCPUs (AMD EPYC).", "r²SCAN single point with band energies (8 atoms, 240 k-points, bands at 335 k-points): 13 s on 16 vCPUs (AMD EPYC).", "r²SCAN single point with density of states (8 atoms, 96 k-points, 768-point k-mesh for the density of states): 14 s on 16 vCPUs (AMD EPYC).", "r²SCAN+SOC single point with density of states (8 atoms, 96 k-points, 768-point k-mesh for the density of states): 36 s on 16 vCPUs (AMD EPYC).", "Together these used 57 vCPU-minutes."]}}